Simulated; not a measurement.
{"formula": "Ca2AgZn", "space_group": "Amm2", "property": "plasma frequency and Fermi velocity", "method": {"name": "r²SCAN", "program": "The DFT code and BoltzTraP2 26.3.1", "known_error": "In our tests on 28 metals, its plasma frequencies missed the measured ones by 13% in the median and were mostly too high, most of all in the magnets Fe and FeSn, at 1.7 and 2.6 times the measured."}, "notes": ["BoltzTraP2 interpolated the bands from 808 irreducible k-points. The sums over the Fermi surface are at 300 K, without spin–orbit coupling. The plasma frequency is Drude's, unscreened. All electrons are taken to have one mean free path λ, which isn't calculated. Correlations that make electrons heavier are left out."], "structure": {"cell": {"a": 4.481, "b": 4.196, "c": 11.301}, "sites": [["Ca", "2a", 0, 0, 0], ["Ca", "2b", 0.5, 0, 0.2881], ["Ag", "2a", 0, 0, 0.7096], ["Zn", "2b", 0.5, 0, 0.577]], "relaxed_in": "r²SCAN", "starting_structure": "a calculated one, made by putting other elements into a structure from the Materials Project or the Crystallography Open Database and relaxing it with the learned potential PET-OMat"}, "values": {"plasma_frequency_eV": 4.74, "rms_fermi_velocity_1e5_m_per_s": 6.03, "resistivity_times_mean_free_path_1e-16_ohm_m2": 14.6, "lowest_plasma_frequency_eV": 3.94, "highest_plasma_frequency_eV": 5.58, "resistivity_times_mean_free_path_along_best_axis_1e-16_ohm_m2": 11.1, "resistivity_times_mean_free_path_along_worst_axis_1e-16_ohm_m2": 20.0}, "ground_state": {"method": "r²SCAN", "program": "dft", "energy_above_hull_meV_per_atom": 10, "magnetic_order": "none"}, "notes_on_the_results": {"notes": ["The plasma frequency is 5.58 eV along a, 4.54 along b and 3.94 along c, with a root mean square of 4.74. On their own k-mesh, these sums have 0.63 states per eV and atom at the Fermi level.", "The resistivity times λ is 11.1 × 10⁻¹⁶ Ω m² along a, 15.4 along b and 20.0 along c, with a harmonic mean of 14.6."]}, "run_times": {"this_property": ["r²SCAN single point with band energies, 4 runs (4 atoms, 400 k-points): from 25 s to 41 s (both of those: bands at 320 k-points) on 4 vCPUs (AMD EPYC), summing to 2.1 min.", "r²SCAN single point with band energies (4 atoms, 400 k-points, bands at 808 k-points): 16 s on 16 vCPUs (AMD EPYC).", "BoltzTraP2, band interpolation and Boltzmann transport, 3 runs (4 atoms, 4 bands): from 9 s (132 irreducible k-points) to 9 s (808 irreducible k-points) on 4 vCPUs (Intel Xeon), summing to 27 s.", "Together these used 14 vCPU-minutes."]}}